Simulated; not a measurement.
{"formula": "CsVO3", "space_group": "Pbcm", "property": "relaxed structure and ground state", "method": {"name": "optB86b-vdW", "program": "VASP 6.6.1", "in_general": "The crystal is relaxed with density functional theory in VASP, a plane-wave PAW code, using optB86b-vdW, a nonlocal van der Waals functional, with spin. DFT starts from a learned potential's guess (PET-MAD or PET-OMat) where that lies near the starting structure, and from the starting structure too where the guess goes far. A few collinear magnetic orders are tried wherever a moment survives, and the relaxation keeps the starting symmetry unless such an order lowers it. All this is at 0 K, for perfectly ordered crystals, without zero-point energy, spin–orbit coupling or a Hubbard U. VASP gives the energies, forces and stresses, and our own optimiser moves the atoms and the cell, with the stress corrected for the finite cutoff."}, "structure": {"cell": {"a": 5.398, "b": 12.143, "c": 5.797}, "sites": [["Cs", "4d", 0.0794, 0.0986, 0.25], ["V", "4d", 0.45, 0.829, 0.25], ["O", "4c", 0.4549, 0.25, 0], ["O", "4d", 0.146, 0.8463, 0.25], ["O", "4d", 0.412, 0.4498, 0.25]], "relaxed_in": "optB86b-vdW", "starting_structure": "a measured one from the Crystallography Open Database", "before_relaxation": {"space_group": "Pbcm", "cell": {"a": 5.393, "b": 12.249, "c": 5.786}, "sites": [["Cs", "4d", 0.0817, 0.099, 0.25], ["V", "4d", 0.4511, 0.8277, 0.25], ["O", "4c", 0.4545, 0.25, 0], ["O", "4d", 0.1512, 0.8459, 0.25], ["O", "4d", 0.4099, 0.4467, 0.25]]}}, "values": {"volume_Å3_per_atom": 19.0, "density_g_per_cm3": 4.05, "formation_energy_eV_per_atom": -2.521, "band_gap_eV": 3.06, "least_direct_gap_eV": 3.08, "magnetic_order": "none"}, "measured": ["Measured at an unlisted temperature: a = 5.393 Å, b = 12.249 Å and c = 5.786 Å (Hawthorne and Calvo, Journal of Solid State Chemistry 22, 157, 1977; COD 1527493). The relaxed volume is 0.6% smaller. In the measured cell, the relaxed fractional coordinates put every atom within 0.04 Å of its measured place."], "notes_on_the_results": {"notes": ["Relaxed CsVO₃: space group Pbcm, 20 atoms in the primitive cell, 19.00 Å³ per atom, 4.05 g/cm³", "Neighbours: Cs has 10 O at 3.08 to 3.46 Å [2 more O at 4.10 Å]. V has 4 O (2 at 1.65 and 2 at 1.81 Å) [VO₄ tetrahedron, uneven bonds]. O1 has 2 V at 1.81 Å (147° apart) and 2 Cs at 3.10 Å. O2 has 1 V at 1.65 Å and 4 Cs (1 at 3.08, 2 at 3.21 and 1 at 3.24 Å). O3 has 1 V at 1.65 Å and 4 Cs (1 at 3.21, 1 at 3.29 and 2 at 3.46 Å). The shortest V–V distance is 3.48 Å, Cs–V 3.78 Å and Cs–Cs 3.86 Å.", "Formation energy: −2.521 eV per atom, from bcc Cs (space group Im-3m), bcc V (space group Im-3m) and O₂ molecules.", "Magnetism: no moments survive from a start with parallel spins.", "Band gap (optB86b-vdW): 3.06 eV, indirect, from a point near k = (0.5, 0, 0.33) to the zone-boundary point k = (0.5, 0, 0). The least direct gap is 3.08 eV, at the zone-boundary point k = (0.5, 0, 0). Here k is in the reciprocal axes of the conventional cell."]}, "run_times": {"this_calculation": ["VASP, optB86b-vdW single point, 2 runs (20 atoms): 2.0 min (60 k-points) and 2.1 min (18 k-points, spin-polarised, light settings) on 32 vCPUs (AMD EPYC).", "The learned potential PET-OMat, finite-difference Hessian to precondition DFT's relaxation (20 atoms): 11 s on 4 vCPUs (AMD EPYC).", "VASP, optB86b-vdW relaxation (20 atoms, 18 k-points, 6 steps): 6.8 min on 32 vCPUs (AMD EPYC).", "VASP, optB86b-vdW single point with band energies (20 atoms, 24 k-points, bands at 81 k-points): 5.3 min on 32 vCPUs (AMD EPYC).", "Together these used 8.7 vCPU-hours."]}}